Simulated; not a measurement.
{"formula": "AgTeS2O8", "space_group": "C2/m", "property": "Bader charges", "method": {"name": "r²SCAN+rVV10, with Bader's analysis of the density", "program": "our DFT code", "known_error": "In our tests on over 100 crystals, our DFT code's and VASP's mean charges of an element differed by 0.01 e in the median, and by about 0.3 e at most, in perchlorates, where our DFT code's match a calculation with all the electrons."}, "notes": ["Sites are numbered by element in the order of the structure's list, and are given only where an element's atoms differ by 0.05 e or more.", "A Bader charge is not an oxidation state: in a salt it's usually smaller, and in an alloy it also counts how the atoms share the space.", "Our own script averages the atoms' charges, and gives any maximum of the density on a bond between two like atoms of a non-metal or metalloid to those atoms.", "The values leave out spin–orbit coupling.", "The remaining notes are on the crystal's structure and ground state.", "With spin–orbit coupling a gap in r²SCAN+rVV10 is usually too narrow, so it needn't be nearer the real one than the gap without.", "r²SCAN+rVV10 can choose the wrong magnetic order, or give one to a crystal that really has none."], "caution": "The crystal's structure or ground state is in some doubt; see the notes after the results.", "structure": {"cell": {"a": 8.464, "b": 5.215, "c": 7.632, "beta": 100.72}, "sites": [["Ag", "2a", 0, 0, 0], ["Te", "2c", 0, 0, 0.5], ["S", "4i", 0.3903, 0, 0.2511], ["O", "4i", 0.2988, 0, 0.0719], ["O", "4i", 0.3021, 0, 0.3973], ["O", "8j", -0.0022, 0.2659, 0.7261]], "relaxed_in": "r²SCAN+rVV10", "starting_structure": "a calculated one from the Alexandria database"}, "values": {"mean_charges_e": {"Ag": 0.81, "Te": 1.96, "S": 4.01, "O": -1.35}, "charges_of_unlike_sites_e": {"O1": -1.37, "O2": -1.4, "O3": -1.31}, "mean_basin_volumes_Å3": {"Ag": 18.8, "Te": 20.3, "S": 3.8, "O": 14.7}}, "ground_state": {"method": "r²SCAN+rVV10", "program": "our DFT code", "energy_above_hull_meV_per_atom": 104, "magnetic_order": "antiferromagnetic"}, "notes_on_the_results": {"notes": ["The remaining notes are on the crystal's structure and ground state.", "The crystal's relaxation moved far from the starting structure.", "The crystal's strongest bonds, judged by their lengths, formed layers before its relaxation, and now form a three-dimensional network.", "Where a spin is spread over several atoms, as here, the gap in r²SCAN+rVV10 was typically about half of HSE06's in our tests."]}, "run_times": {"this_property": ["Our DFT code, r²SCAN+rVV10 single point with Bader charges (24 atoms, 120 k-points, spin-polarised): 66 s on 16 vCPUs (AMD EPYC)."]}}